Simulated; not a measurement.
{"formula": "Si2O3Cl2", "space_group": "R-3", "property": "effective masses", "method": {"name": "r²SCAN+rVV10 without spin–orbit coupling or phonons, as the bare bands' conductivity masses, averaged over each edge's carriers at 300 K", "program": "The DFT code and BoltzTraP2 26.3.1"}, "notes": ["A carrier's mass is the harmonic mean over directions.", "The distance to the next band is the least at one k-point, among the states within 0.1 eV of the edge.", "The remaining notes are on the crystal's structure and ground state.", "In a crystal of molecules, the gap in r²SCAN+rVV10 was typically 35 to 45% narrower than by G₀W₀ in our tests."], "caution": "Some of these results are doubtful; see the notes after them.", "structure": {"cell": {"a": 12.051, "c": 12.856}, "sites": [["Si", "6c", 0, 0, 0.2093], ["Si", "18f", 0.0077, 0.2135, 0.0694], ["O", "18f", 0.0049, 0.1287, 0.1674], ["O", "18f", 0.0807, 0.5458, 0.6646], ["Cl", "6c", 0, 0, 0.3653], ["Cl", "18f", 0.0256, 0.3164, 0.4533]], "relaxed_in": "r²SCAN+rVV10", "starting_structure": "a measured one from the Crystallography Open Database"}, "values": {"electron_mass_mₑ": 0.62, "electron_masses_by_direction_mₑ": {"in the ab plane": 0.62, "along c": 0.61}, "electron_density_of_states_mass_mₑ": 0.6, "effective_density_of_conduction_states_at_300_K_per_cm3": 1.2e+19, "conduction_bottom_at": "Γ", "distance_to_the_next_conduction_band_eV": 1.31, "hole_mass_mₑ": 7.2, "hole_masses_by_direction_mₑ": {"in the ab plane": 7.0, "along c": 7.6}, "hole_density_of_states_mass_mₑ": 7.8, "effective_density_of_valence_states_at_300_K_per_cm3": 5.5e+20, "valence_top_at": "Γ", "distance_to_the_next_valence_band_eV": 0.0}, "ground_state": {"method": "r²SCAN+rVV10", "program": "dft", "energy_above_hull_meV_per_atom": 34, "magnetic_order": "none"}, "notes_on_the_results": {"notes": ["Two bands meet at the valence top, to within 5 meV.", "The remaining notes are on the crystal's structure and ground state.", "Its volume ends 5% smaller than in the measured structure from which it began. The calculation leaves out thermal and zero-point expansion."], "on_the_method": {"known_error": "We have no test on crystals of molecules or on bands as narrow as its holes', whose masses depend strongly on the functional, and whose real carriers often hop as small polarons."}}, "run_times": {"this_property": ["r²SCAN+rVV10 single point with band energies, 5 runs (28 atoms, 3×3×3 k-mesh): from 9 s (bands at 23 k-points) to 44 s (bands at 320 k-points) on 16 vCPUs (AMD EPYC), summing to 2.1 min.", "BoltzTraP2, band interpolation and Boltzmann transport (28 atoms, 9 bands, 206 irreducible k-points): 5 s on 4 vCPUs (AMD EPYC).", "Together these used 34 vCPU-minutes."]}}